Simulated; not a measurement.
{"formula": "Eu2VSbO7", "space_group": "Ima2", "property": "Mössbauer parameters", "of": {"nucleus": "151Eu"}, "method": {"name": "r²SCAN", "program": "dft", "known_error": "In our tests its isomer shifts missed 26 measured ones by 1.3 mm/s on average, of a range of 14."}, "notes": ["The parameters are for atoms at rest. Velocities are for the γ ray of 21.54 keV. The coupling is eQVzz, for the ground level's tabulated quadrupole moment Q of +903 mb (Stone, IAEA, INDC(NDS)-0833, 2021). A site's number counts its element's sites in the structure's order.", "The isomer shift is against EuF₃, from the density at the nucleus by a straight line that is fitted to the measured shifts of 26 sites. It spreads the shifts of Eu(II) about half as widely again as they are measured. For Eu(III) it has held only in oxides and a fluoride. Beside Cl and Br, r²SCAN left that ion partly divalent, and its shift 4 mm/s too low. We haven't compared this nucleus's calculated couplings with measured ones.", "Spin–orbit coupling is left out, which can move the gradients at and beside Eu and Sb. In our tests it moved some heavy elements' by next to nothing, and Bi's in Bi₂Se₃ by over half.", "The gradients are those of the magnetic state, whose order, uneven filling of the orbitals or slight distortion can give a site a gradient or an asymmetry that the structure's symmetry forbids.", "In a metal, Eu that is really trivalent or of intermediate valence can come out too nearly divalent, with a shift that is several mm/s too low.", "The remaining notes are on the crystal's structure and ground state.", "r²SCAN can make the volume of a compound of divalent Eu 5% too small. It also binds trivalent Eu too weakly, by about 0.6 eV for each Eu atom beyond its usual error, in our test against measurement.", "r²SCAN can give a metal moments that are too large, or that the real one lacks, and can choose the wrong order."], "caution": "The crystal's structure or ground state is in some doubt; see the notes after the results.", "structure": {"cell": {"a": 7.391, "b": 10.363, "c": 7.266}, "sites": [["Eu", "4a", 0, 0, 0], ["Eu", "4b", 0.25, 0.2496, 0.2504], ["V", "4b", 0.25, 0.7463, 0.7333], ["Sb", "4a", 0, 0, 0.5], ["O", "4b", 0.25, 0.0767, 0.5007], ["O", "4b", 0.25, 0.1231, -0.0002], ["O", "4b", 0.25, 0.6844, 0.5043], ["O", "8c", 0.0474, 0.6258, 0.8004], ["O", "8c", 0.0514, 0.625, 0.2]], "relaxed_in": "r²SCAN", "starting_structure": "a guess, made by putting other elements into another crystal's structure, and relaxing or resizing it with learned potentials"}, "values": {"sites": {"Eu1": {"isomer_shift_mm_per_s": -4.3, "quadrupole_coupling_mm_per_s": null}, "Eu2": {"isomer_shift_mm_per_s": -3.9, "quadrupole_coupling_mm_per_s": null}}, "mean_isomer_shift_mm_per_s": -4.1}, "ground_state": {"method": "r²SCAN", "program": "dft", "energy_above_hull_meV_per_atom": 13, "magnetic_order": "ferromagnetic"}, "notes_on_the_results": {"notes": ["At Eu1 the calculation gives a quadrupole coupling eQVzz of −29.86 mm/s, from Vzz = −23.8 towards a neighbouring O and η = 0.46, with Vzz in 10²¹ V/m².", "At Eu2 the calculation gives a quadrupole coupling eQVzz of −26.38 mm/s, from Vzz = −21.0 towards a neighbouring O and η = 0.06, with Vzz in 10²¹ V/m².", "No quadrupole coupling is given as a value, since the f shell isn't half full, and this calculation can't be relied on for which of its orbitals are filled.", "No hyperfine field is given, since in our tests at Eu and Gd its contact part was 3 to 8 times the whole measured field.", "The remaining notes are on the crystal's structure and ground state.", "Its Eu has a moment of about 6 μB, which marks it as trivalent, or nearly so. The real trivalent ion has no moment in its ground state, since its orbital moment, which is left out here, cancels its spin. r²SCAN also puts its one empty majority-spin 4f level at or just above the Fermi level, which closes any real gap or makes it far too narrow.", "The ground state's Fermi level lies about 0.1 eV above a gap of about 0.4 eV, with 2 electrons between them for every 22 atoms. r²SCAN puts europium's filled 4f states too high, which often closes a gap, and then makes its magnetic order unreliable. In that functional the crystal's electrons nearly fill whole bands, so the real one may well be a semiconductor."]}, "run_times": {"this_property": ["r²SCAN single point with electric field gradients, 2 runs (22 atoms, spin-polarised): 5.0 min (7×7×7 k-mesh) and 11 min (9×9×9 k-mesh) on 16 vCPUs (Intel Xeon)."]}}